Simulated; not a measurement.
{"formula": "Sc2S", "space_group": "P6_3mc", "property": "magnetic moments under pressure", "method": {"name": "r²SCAN, from cells of slightly less and more volume with the shape and atoms relaxed, at 0 K", "program": "dft", "known_error": "In our tests of r²SCAN on three strongly magnetic metals, the net moment's fall with pressure was within 12% of the measured one in two of them, but three times too small in YFe₂, and in 29 crystals whose d ln m/d ln V was 1 or more, another meta-GGA found no magnetic order in half, and typically differed by a factor of two in the rest."}, "caution": "Some of these results are doubtful; see the notes after them.", "structure": {"cell": {"a": 3.54, "c": 11.445}, "sites": [["Sc", "2a", 0, 0, 0], ["Sc", "2b", "1/3", "2/3", 0.232], ["S", "2b", "1/3", "2/3", 0.8658]], "relaxed_in": "r²SCAN", "starting_structure": "a calculated one from the Alexandria database"}, "values": {"log_moment_slope_with_log_volume": -2.69, "hydrostatic_bulk_modulus_GPa": 76.6}, "ground_state": {"method": "r²SCAN", "program": "dft", "energy_above_hull_meV_per_atom": 36, "magnetic_order": "ferromagnetic", "kind_of_order_is_decided_in_this_method": false}, "notes_on_the_results": {"notes": ["With 2% less and more volume (steps of 0.02 in ln V), and the shape and atoms relaxed, in the same magnetic order, the pressure changes by +1.60 and −1.46 GPa, which is a bulk modulus of 76.6 GPa. Each 1% of volume changes a by 0.35% and c by 0.30%.", "The integral of the spin density's size, which is 0.18 μB per atom, changes by +4.99% when squeezed and by −5.76% when stretched, so d ln m/d ln V is −2.69. The net moment changes by −0.031 and +0.053 μB per formula unit.", "Its elastic constants didn't settle whether the structure is mechanically stable, and these results are for it with its symmetry kept.", "The remaining notes are on the crystal's structure and ground state.", "Another structure of this formula, one from OQMD in space group P4/nmm, lies 16 meV per atom below the crystal.", "The magnetic order is undecided, since the lowest states are too close to rank with confidence. DFT often gives a metal weak moments that the real one lacks, so this one's may not be real."]}, "run_times": {"this_property": ["r²SCAN relaxation in a fixed cell, 5 runs (6 atoms, 980 k-points, spin-polarised): from 13 s (1 step) to 28 s (3 steps) on 16 vCPUs (AMD EPYC), summing to 1.7 min."]}}